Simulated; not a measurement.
{"formula": "InSbSe", "space_group": "Cm", "property": "electronic permittivity and Born charges", "method": {"name": "HSE06 perturbation theory, with the ions held, on the structure from r²SCAN+rVV10", "program": "dft", "known_error": "In our tests of HSE06 on 19 crystals without moments, the electronic permittivity was typically 2% from the measured one, and at worst 35% too low."}, "notes": ["The indices and the reflectance, at normal incidence, hold well below the gap and above the vibrations, and the polarisability is by Clausius and Mossotti's relation. A single permittivity is a mean over directions, and the single index and the reflectance follow from the mean electronic permittivity. The principal indices are listed lowest first, and the birefringence is their spread.", "Tensors have x along a and y in the plane of a and b, and a Born tensor is that of the atom at its site's listed position, with a row for each direction of the field. An element's sites are numbered in the structure's order.", "The structure's stability wasn't tested in HSE06.", "The values leave out spin–orbit coupling.", "The remaining notes are on the crystal's structure and ground state.", "Without spin–orbit coupling, a narrow gap in r²SCAN+rVV10 of a compound of Sb, Te, Hg or Tl can be too wide as well as too narrow."], "caution": "Some of these results are doubtful; see the notes after them.", "values": {"electronic_permittivity": 11.4, "refractive_index": 3.38, "principal_refractive_indices": [3.098, 3.446, 3.57], "birefringence": 0.472, "reflectance_below_the_gap": 0.295, "electronic_polarisability_Å3_per_formula_unit": 16.4, "electronic_permittivity_tensor": [[12.6, 0, 0.74], [0, 11.9, 0], [0.74, 0, 9.78]], "born_charges_e": [{"site": "In1", "mean": 2.83, "tensor": [[3.44, 0, 0.35], [0, 3.0, 0], [0.11, 0, 2.05]]}, {"site": "In2", "mean": 2.85, "tensor": [[2.18, 0, 0.13], [0, 3.03, 0], [0.48, 0, 3.34]]}, {"site": "Sb1", "mean": -0.68, "tensor": [[-1.12, 0, 0.18], [0, -0.18, 0], [-0.43, 0, -0.74]]}, {"site": "Sb2", "mean": 0.79, "tensor": [[0.71, 0, 0.27], [0, 1.06, 0], [0.57, 0, 0.6]]}, {"site": "Se1", "mean": -2.77, "tensor": [[-3.23, 0, -0.38], [0, -2.93, 0], [-0.28, 0, -2.15]]}, {"site": "Se2", "mean": -3.02, "tensor": [[-1.99, 0, -0.55], [0, -3.97, 0], [-0.44, 0, -3.1]]}]}, "structure": {"cell": {"a": 12.872, "b": 4.129, "c": 7.381, "beta": 115.65}, "sites": [["In", "2a", 0, 0, 0], ["In", "2a", 0.2273, 0, 0.6477], ["Sb", "2a", 0.2315, 0, 0.0343], ["Sb", "2a", 0.8854, 0, 0.2563], ["Se", "2a", 0.4497, 0, 0.7414], ["Se", "2a", 0.6363, 0, 0.4209]], "relaxed_in": "r²SCAN+rVV10", "starting_structure": "a calculated one from the Alexandria database"}, "ground_state": {"method": "r²SCAN+rVV10", "program": "dft", "energy_above_hull_meV_per_atom": 31, "magnetic_order": "none"}, "notes_on_the_results": {"notes": ["Those differ slightly, which adds to the error of any difference between the runs, and can by itself fail a check.", "The field's first k-mesh was too coarse, so HSE06's response is from a finer one.", "Light that passes straight through the layers has indices of 3.446 and 3.536, which differ by 0.090.", "Where the gap without exact exchange is narrow or closed, as it is here, HSE06's electronic permittivity can be far off."]}, "run_times": {"this_property": ["HSE06 single point (6 atoms, 48 k-points): 37 s on 16 vCPUs (Intel Xeon).", "HSE06 DFPT permittivity and Born charges with their ground state (6 atoms, 48 k-points): 9.5 min on 16 vCPUs (Intel Xeon).", "r²SCAN DFPT permittivity and Born charges with their ground state (6 atoms, 48 k-points): 1.9 min on 4 vCPUs (AMD EPYC).", "r²SCAN DFPT permittivity and Born charges with their ground state (6 atoms, 144 k-points, 864-point k-mesh for the density and further k-points of its own for the field's response): 79 s on 16 vCPUs (AMD EPYC).", "HSE06 DFPT permittivity and Born charges with their ground state (6 atoms, 225 k-points, further k-points of its own for the field's response): 4.8 min on 32 vCPUs (Intel Xeon).", "Together these used 5.7 vCPU-hours."]}}